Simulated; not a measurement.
{"formula": "Ca2FeSbO6", "space_group": "I4/m", "property": "band gap and magnetic moments under pressure", "method": {"name": "r²SCAN+U (U = 2.5 eV on Fe), from cells of slightly less and more volume with the shape and atoms relaxed, at 0 K", "program": "dft", "known_error": "In our tests of r²SCAN on nine mostly stiff crystals without moments, the gap's dE/d ln V was on average 1.0 eV from the measured one and its dE/dP 7 meV per GPa, though a soft crystal's error per GPa can be many times that, and those tests say nothing of a magnet's slopes."}, "notes": ["The slopes leave out spin–orbit coupling, which can change them.", "The remaining notes are on the crystal's structure and ground state.", "In our tests on oxides, the gap in r²SCAN with a U missed measured ones by 0.5 eV on average, and was about as often too wide as too narrow.", "r²SCAN+U can choose the wrong magnetic order, or give one to a crystal that really has none."], "caution": "Some of these results are doubtful; see the notes after them.", "structure": {"cell": {"a": 5.449, "c": 7.911}, "sites": [["Ca", "4d", 0, 0.5, 0.25], ["Fe", "2a", 0, 0, 0], ["Sb", "2b", 0, 0, 0.5], ["O", "4e", 0, 0, 0.2513], ["O", "8h", 0.1877, 0.3172, 0]], "relaxed_in": "r²SCAN+U (U = 2.5 eV on Fe)", "starting_structure": "a calculated one from the Alexandria database"}, "values": {"gap_slope_with_pressure_meV_per_GPa": 0.4, "gap_slope_with_log_volume_eV": -0.07, "least_direct_gap_slope_with_log_volume_eV": -1.43, "log_moment_slope_with_log_volume": 0.0, "hydrostatic_bulk_modulus_GPa": 169}, "ground_state": {"method": "r²SCAN+U", "program": "dft", "energy_above_hull_meV_per_atom": 38, "band_gap_eV": 2.59, "band_gap_with_spin_orbit_eV": 2.58, "magnetic_order": "antiferromagnetic"}, "notes_on_the_results": {"notes": ["With 2% less and more volume (steps of 0.02 in ln V), and the shape and atoms relaxed, in the same magnetic order, the pressure changes by +3.52 and −3.23 GPa, which is a bulk modulus of 169 GPa. Each 1% of volume changes a by 0.39% and c by 0.23%.", "The r²SCAN+U gap changes by −1 meV when squeezed and by −4 meV when stretched, so dE/d ln V is −0.07 eV and dE/dP is 0.4 meV per GPa. The two sides differ, so that slope is rough.", "The least direct gap changes by +25 meV when squeezed and by −33 meV when stretched, so its dE/d ln V is −1.43 eV and its dE/dP is 8.5 meV per GPa.", "The integral of the spin density's size, which is 0.49 μB per atom, changes by −0.01% when squeezed and by +0.01% when stretched, so d ln m/d ln V is 0.00.", "A small strain leads to a lower energy, so the structure may be unstable, and these results are for it with its symmetry kept.", "A slope of under 1 eV in the volume is within the method's error, so even its sign is unsure.", "The remaining notes are on the crystal's structure and ground state.", "The crystal lies 38 meV per atom above another structure of this formula, one from the Materials Project in space group P2_1/c."]}, "run_times": {"this_property": ["r²SCAN+U relaxation in a fixed cell, 5 runs (20 atoms, 150 k-points, spin-polarised): from 7 s (1 step) to 23 s (4 steps) on 16 vCPUs, summing to 62 s.", "r²SCAN+U single point with band energies, 3 runs (20 atoms, 150 k-points, spin-polarised): from 8 s (bands at 30 k-points) to 30 s (bands at 33 k-points) on 16 vCPUs, summing to 49 s.", "Together these used 30 vCPU-minutes."]}}